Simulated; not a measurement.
{"property": "capture of carriers at a defect's level", "host": "Hf₀.₅Zr₀.₅O₂ in hafnia's polar orthorhombic form, with Hf and Zr in alternate (001) planes", "formula": "HfZrO4", "space_group": "Pc", "defect": "C on a site of O next to a vacancy of O", "symbol": "C_O–v_O", "level": "(-2/-3)", "lies_on": "site 2 of O's 4 kinds (2 Hf and 1 Zr at a mean 2.11 Å in the crystal) and site 2 of O's 4 kinds (2 Hf and 1 Zr at a mean 2.11 Å in the crystal)", "method": "Every value is calculated by DFT, and not measured, in our plane-wave PAW DFT code. Each is under its method's name: the screened hybrid HSE06; DD-r²SCAN, which is r²SCAN with a share of 1/ε∞ = 0.205 of unscreened exact exchange; the middle-range hybrid HISS; or plain r²SCAN, whose gap is too narrow. The cell has 144 sites, on r²SCAN's lattice, with one mean-value k-point and smooth cutoffs centred on 510 eV (HSE06 and HISS) and 540 eV (DD-r²SCAN and r²SCAN). Each charge's start came from a search of many sites, shapes and spins in r²SCAN and HSE06, on an earlier build. HSE06 relaxed those starts. To find two states that a downhill path joins, one charge's structure is then given the other charge and relaxed. Each method relaxed both states at those spins, and followed each along the line through the minima, with closed shells kept unpolarised. Lower electronic states were searched for at both minima's structures, and not at the other points. The points take a looser SCF tolerance than the default, which moved a test's energy by under 0.2 meV. Where the carrier leaves its orbital on the defect, the difference of the two curves is extended as a straight line. Levels have Kumagai and Oba's correction (Phys. Rev. B 89, 195205), and count from that method's own band edges. The ions beyond the cell are added, as a second vibration that a point charge displaces, to the relaxation energies, Huang–Rhys factors, light, barriers and cross-sections. Cross-sections follow Alkauskas, Yan and Van de Walle (Phys. Rev. B 90, 075202), on each method's anharmonic curves. All take HSE06's electron–phonon coupling with the bands within 26 meV of the edge, uncorrected for the cell's charge, and a point charge's Sommerfeld factor at HSE06's harmonic mean mass. That analysis is by our own code. There is no spin–orbit coupling, dispersion term, vibrational entropy or narrowing of the gap by vibrations.", "lab_check": {"result": "This kind missed most of the marks that were set before it was compared with measurements. Only its levels passed. The figures are HSE06's, mostly for Si, Ge and GaN, and no gate oxide or silicon nitride was checked.", "levels": "Passed in HSE06 and DD-r²SCAN, and missed in the other two. 55 of 57 were found, and missed by 0.13 eV on average (10% of the gap), and by up to 0.67. DD-r²SCAN's missed by 0.13, HISS's by 0.18 and r²SCAN's by 0.28. Differences within a host missed by 0.14 eV, which is 90% of their mean size, though those over 0.2 eV had the right sign in 93% of pairs. The only three in oxides (Ga₂O₃ and ZnO) were all about 0.4 eV too shallow (34 to 71% of their depth). HSE06's gaps of GaN and AlN are 8% too narrow, and the other hybrids' 5 to 16% too wide. Oxides' gaps may be further off.", "relaxation_energies": "Missed. 20 were too large by 0.17 eV on average (53% of the measured mean), as an offset and not a factor, and the other hybrids' were larger still. In GaN about 0.07 eV of that comes from how the measured ones are defined. Changes within a host were good to 28%, and those over 0.1 eV had the right sign in 96% of pairs. Ten phonon energies were 37% too low, largely as they leave out the ions beyond the cell.", "light": "Missed. All 16 energies were too low, by 0.45 eV on average (17%; DD-r²SCAN's missed by 12% and HISS's by 11%) and by up to 1.3 in ZnO, though changes over 0.2 eV within a host all had the right sign. Ten widths in GaN were within 11% on average, but their order was unreliable.", "cross_sections": "Missed badly. 30 of 44 got a value. The 16 that release under three times their relaxation energy were off by a median factor of 10, and by up to 10⁵. The other 14 were off by a median factor of about 6,000, and by up to 10¹⁰ or more, nearly all too low, as were all 7 at attractive centres.", "barriers": "Missed. The cross-sections' own had a value for only 11, which missed by 0.02 eV on average, or as much as their size. Of the 16 classical barriers on the curves, 8 were under 0.1 eV, and the rest were 0.12 to 2.3 eV. So a high barrier or a small cross-section here doesn't show that the real capture is slow."}, "known_error": "A random sample, of 69 levels of 25 defects, was repeated in HSE06 in a cell about twice as large, at one k-point. In gaps over 2 eV the levels moved by 0.3% of the gap on average, the relaxation energies by 1.5% of their mean and the barriers by 5% of theirs. In narrower gaps those were 1.3%, 7% and 27%, the last mostly in a few cases. Cross-sections typically moved under twofold, but at worst by over 10⁵ (in Ge). By the later, fuller set of those repeats, about one in nine distances between the minima, and one in seven Huang–Rhys factors, moved by 10% or more. Searching 26 crossings in all coordinates changed their barriers by about 20% of their mean, and lowered 5 by over 0.1 eV. In a small cell, VASP's HSE06 repeated 172 sums of the two relaxation energies to 0.3% of their mean in the wider gaps, and to 0.5% in the narrower. In one more it ended in another electronic state, and was 55% higher. A barrier that rests on an extended curve is rough. Searching 61 defects again, with three times the random moves, found a lower state at 7 of their 183 stable charges (4%).", "definitions": "Q is the mass-weighted distance along the straight line from the higher charge's minimum (x = 0) to the lower's (x = 1). A charge's relaxation energy is its energy at the other's structure above its own minimum. Its phonon energy is from the cell's curvature along Q about that minimum, and its Huang–Rhys factor counts the phonons in its relaxation. A barrier on the curves is the least classical energy at which the two states meet, with the carrier at its band's edge. Tunnelling or a crossing off the line can make a real activation energy far lower, and a repulsive centre's field adds to it. Marcus's is (released − λ)²/4λ, for the mean relaxation energy λ, where the two are within twofold. A capture is inverted if it releases more than the final charge's relaxation energy. Light's energies are vertical ones, between the level and that band's edge. They're given where they lie in the gap and both charges keep the carrier on the defect, and don't show that it glows. A width is at half height, for a Gaussian. It takes one vibration along the line for all those in the cell, and so is narrower than they would give wherever soft and stiff ones both take part. A cross-section is for direct capture by many phonons alone, into one final structure, and is the coefficient over √(3kT/m), with the density-of-states mass. It leaves out capture through excited or hydrogen-like states, other vibrations, Auger capture and light, so a real one can be far larger. The carrier is taken to be in its band, though many oxides trap holes by themselves. A host's atom between the sites, with an empty site beside it, has sometimes just swung aside by about 1 Å, with its bonds whole. A small v is a vacancy.", "notes_with_values_in_HSE06_unless_they_name_another_method": ["In this host HSE06 traps a hole with no defect, about 0.35 eV from its band's edge. So a defect binds one only by as much as its level is deeper than that.", "Some of these results are doubtful; see the notes after them."], "band_gap_eV": {"HSE06": 5.62, "DD-r²SCAN": 6.33, "HISS": 6.49, "r²SCAN": 4.47}, "level_above_valence_band_eV": {"HSE06": 5.23, "DD-r²SCAN": 5.63, "HISS": 5.99, "r²SCAN": 4.36}, "distance_between_the_minima_u½Å": {"HSE06": 1.94, "DD-r²SCAN": 1.99, "HISS": 2.01, "r²SCAN": 1.88}, "longest_move_of_an_atom_Å": {"HSE06": 0.08, "DD-r²SCAN": 0.09, "HISS": 0.09, "r²SCAN": 0.09}, "part_of_each_relaxation_energy_from_ions_beyond_the_cell_eV": 0.29, "states": [{"charge": -2, "net_spin_μB": 0, "structure_in_HSE06": "One C lies 0.55 Å from a 3-fold site of O, with 2 Zr at 2.10 to 2.22 Å, 2 Hf at 2.11 to 2.12 Å and 3 O at 2.65 to 2.73 Å. A 3-fold site of O is empty, 2.27 Å from the C.", "relaxation_energy_eV": {"HSE06": 0.71, "DD-r²SCAN": 0.75, "HISS": 0.78, "r²SCAN": 0.66}, "phonon_energy_meV": {"HSE06": 31, "DD-r²SCAN": 31, "HISS": 32, "r²SCAN": 29}, "Huang_Rhys_factor": {"HSE06": 17.0, "DD-r²SCAN": 18.0, "HISS": 19.0, "r²SCAN": 16.0}}, {"charge": -3, "net_spin_μB": 1, "structure_in_HSE06": "One C lies 0.48 Å from a 3-fold site of O, with 2 Zr at 2.08 to 2.27 Å, 2 Hf at 2.10 to 2.11 Å and 1 O at 2.66 Å. A 3-fold site of O is empty, 2.32 Å from the C. Of the host's other atoms, these have drawn apart: O–Zr from 2.15 to 2.81 Å.", "relaxation_energy_eV": {"HSE06": 0.65, "DD-r²SCAN": 0.69, "HISS": 0.72, "r²SCAN": 0.58}, "phonon_energy_meV": {"HSE06": 30, "DD-r²SCAN": 30, "HISS": 31, "r²SCAN": 28}, "Huang_Rhys_factor": {"HSE06": 16.0, "DD-r²SCAN": 17.0, "HISS": 17.0, "r²SCAN": 14.0}}], "electron_capture": {"reaction": "C_O–v_O(-2) + e⁻ → C_O–v_O(-3)", "centre": "repulsive", "energy_released_eV": {"HSE06": 0.39, "DD-r²SCAN": 0.7, "HISS": 0.51, "r²SCAN": 0.11}, "barrier_on_the_curves_eV": {"HSE06": 0.03, "DD-r²SCAN": 0.0, "HISS": 0.02}, "Marcus's_barrier_eV": {"HSE06": 0.03, "DD-r²SCAN": 0.0, "HISS": 0.02, "r²SCAN": 0.1}, "absorbed_light_that_frees_the_carrier_eV": {"HSE06": 1.1, "DD-r²SCAN": 1.45, "HISS": 1.29, "r²SCAN": 0.77}, "direct_multiphonon_cross_section_at_300_K_cm²": {"HSE06": 6e-19, "DD-r²SCAN": 1.9e-18, "HISS": 9.3e-19, "r²SCAN": 2.9e-20}, "its_range_among_the_hybrids_in_decades": 0.5, "in_HSE06": {"coupling_eV_per_u½Å": 0.018, "coupling_taken_at": "C_O–v_O(-3)", "Sommerfeld_factor_at_300_K": 0.0004, "coefficient_at_300_K_cm³_per_s": 5.2e-12, "cross_section_cm²": {"150 K": 5.5e-20, "450 K": 1.8e-18}, "its_activation_energy_near_300_K_eV": 0.08}}, "hole_capture": {"reaction": "C_O–v_O(-3) + h⁺ → C_O–v_O(-2)", "centre": "attractive", "energy_released_eV": {"HSE06": 5.23, "DD-r²SCAN": 5.63, "HISS": 5.99, "r²SCAN": 4.36}, "barrier_on_the_curves_eV": {"HSE06": "over 2.5", "DD-r²SCAN": "over 2.5", "HISS": "over 2.5", "r²SCAN": "over 2.5"}, "Marcus's_barrier_eV": {"HSE06": "over 2.5", "DD-r²SCAN": "over 2.5", "HISS": "over 2.5", "r²SCAN": "over 2.5"}, "emitted_light_eV": {"HSE06": 4.51, "DD-r²SCAN": 4.88, "HISS": 5.2, "r²SCAN": 3.7}, "its_width_at_0_K_eV": {"HSE06": 0.46, "DD-r²SCAN": 0.46, "HISS": 0.47, "r²SCAN": 0.44}, "absorbed_light_that_frees_the_carrier_eV": {"DD-r²SCAN": 6.32}, "doubts_on_the_cross_section": "In HSE06 the capture releases over three times its relaxation energy, where one vibration gives far too little, and other routes usually take over. The coupling along the line is very weak, as it is where symmetry forbids it, so other vibrations, or a band just past the edge, may carry the capture. An attractive centre often captures much faster through its hydrogen-like states.", "direct_multiphonon_cross_section_at_300_K_cm²": {"HSE06": "under 1e-24", "DD-r²SCAN": "under 1e-24", "HISS": "under 1e-24", "r²SCAN": "under 1e-24"}, "in_HSE06": {"coupling_eV_per_u½Å": 0.0017, "coupling_taken_at": "C_O–v_O(-2)", "Sommerfeld_factor_at_300_K": 27.0}}, "agreement_between_methods": {"the_level_lies": {"in the gap's upper half": "HSE06, DD-r²SCAN, HISS and r²SCAN"}, "the_lower_barrier_on_the_curves_is": {"the electron's": "HSE06, DD-r²SCAN, HISS and r²SCAN"}, "the_electron's_capture_is": {"not inverted": "HSE06, HISS and r²SCAN", "inverted": "DD-r²SCAN"}, "the_hole's_capture_is": {"inverted": "HSE06, DD-r²SCAN, HISS and r²SCAN"}, "range_of_λ_among_the_hybrids_as_percent_of_its_mean": 9}, "atoms_in_HSE06": {"orbital_that_takes_the_carrier": "By Löwdin's projections at x = 0.5 and one k-point, which can make like atoms differ, it has 22% on Zr1 (mostly d), 12% on Zr4 (mostly d), 12% on Hf1 (mostly d), 10% on Hf3 (mostly d) and 8% on Zr3 (mostly d), and 4% on the half of the atoms that is furthest from the defect.", "bonds_and_near_distances_that_change_most_Å_from_-2_to_-3": ["Hf1–Zr1 3.280 → 3.172", "Zr1–O9 2.681 → 2.773", "O3–Hf4 2.999 → 2.922", "O10–Zr1 2.731 → 2.807", "Hf3–Hf1 3.796 → 3.723", "O11–Zr3 2.187 → 2.255", "Hf1–O8 2.203 → 2.267", "O7–Zr5 2.247 → 2.196", "Hf3–Zr1 3.339 → 3.300"], "shortest_distances_between_a_vacancy's_neighbours_Å": ["Hf–Zr 3.28 → 3.17 (3.72 in the perfect crystal)", "Hf–Zr 3.34 → 3.30 (3.43 in the perfect crystal)", "Hf–Hf 3.80 → 3.72 (3.77 in the perfect crystal)"], "columns": "atom | place at x = 0, in Å from the defect's middle | move to x = 1, in Å | moments at x = 0 and 1, in μB | Bader charges likewise", "nearest_atoms": ["C1 | 1.11 0.21 -0.12 | 0.06 0.03 0.03 | 0.00 0.03 | -1.99 -1.99", "Zr1 | -0.38 -0.92 -1.32 | -0.03 0.05 0.03 | 0.00 0.20 | 1.94 1.81", "Hf1 | -0.23 1.52 0.86 | -0.04 -0.04 -0.03 | 0.00 0.12 | 2.39 2.29", "Zr2 | 1.98 1.37 -1.65 | -0.01 0.01 0.01 | 0.00 0.04 | 2.56 2.53", "Hf2 | 2.36 -1.23 0.80 | 0.00 -0.01 0.00 | 0.00 0.03 | 2.63 2.61", "Hf3 | -2.87 -1.20 0.88 | 0.03 0.00 0.03 | 0.00 0.08 | 2.49 2.38", "O1 | -1.79 -2.44 -0.40 | 0.00 0.00 -0.01 | 0.00 0.01 | -1.41 -1.42", "O2 | 0.81 -2.40 -0.44 | 0.02 0.03 0.00 | 0.00 0.01 | -1.38 -1.39", "O3 | 0.38 0.39 -2.70 | 0.04 -0.04 -0.03 | 0.00 0.01 | -1.36 -1.37", "O4 | -3.72 0.47 0.14 | 0.01 0.00 0.04 | 0.00 0.00 | -1.40 -1.40", "O5 | 0.83 2.91 -0.41 | -0.01 0.02 -0.01 | 0.00 0.01 | -1.39 -1.40", "O6 | -1.79 2.49 -0.41 | -0.03 0.07 0.02 | 0.00 0.03 | -1.41 -1.41", "Zr3 | -3.12 1.42 -1.67 | 0.06 -0.03 0.04 | 0.00 0.10 | 2.69 2.62", "O7 | -1.61 -2.59 2.12 | -0.04 -0.06 0.01 | 0.00 0.02 | -1.40 -1.42", "O8 | 1.03 2.83 2.10 | -0.01 0.02 0.00 | 0.00 0.00 | -1.39 -1.39", "Zr4 | -0.55 -1.21 3.37 | -0.01 0.00 -0.04 | 0.00 0.11 | 2.72 2.65", "O9 | 1.16 -2.33 -3.02 | 0.01 -0.02 -0.02 | 0.00 0.00 | -1.37 -1.37", "O10 | -1.64 -2.67 -3.00 | -0.02 -0.03 -0.02 | 0.00 0.00 | -1.39 -1.38", "Hf4 | 2.41 -1.20 -4.23 | 0.00 0.01 0.01 | 0.00 0.00 | 2.77 2.77", "Zr5 | -3.18 -3.58 3.39 | -0.01 0.00 0.00 | 0.00 0.01 | 2.73 2.72", "O11 | -4.19 2.81 -2.96 | 0.01 0.00 0.00 | 0.00 0.00 | -1.39 -1.40"]}, "curves_in_HSE06": {"columns": "x | Q in u½Å | the cell's energy in eV above its own minimum, of C_O–v_O(-2) | of C_O–v_O(-3). Brackets mark a point that the curve leaves out, as one charge's electrons are changing their state there or before it, and a dash one that wasn't obtained.", "points": ["-2.57 | -4.99 | 2.574 | –", "-1.86 | -3.61 | 1.389 | –", "-1.20 | -2.34 | 0.594 | –", "-0.57 | -1.12 | 0.137 | (0.762)", "0.00 | 0.00 | 0.000 | 0.368", "0.25 | 0.49 | 0.026 | 0.213", "0.50 | 0.97 | 0.106 | 0.097", "0.75 | 1.46 | 0.240 | 0.025", "1.00 | 1.94 | 0.428 | 0.000", "1.60 | 3.11 | 1.106 | 0.148", "2.20 | 4.27 | 2.106 | 0.610", "2.80 | 5.44 | 3.441 | 1.407", "3.42 | 6.65 | 5.183 | 2.607"]}, "host_crystal": {"primitive_cell_Å": ["0.0000 5.0511 0.0000", "-0.0077 0.0000 5.0781", "5.2654 0.0000 -0.0080"], "supercell_matrix": [[-2, 1, -1], [1, -2, -1], [-1, -2, 1]], "nearest_image_Å": 12.5, "means_over_directions_in_r²SCAN": {"optical_permittivity": 4.88, "static_permittivity": 23.6, "mean_longitudinal_optical_phonon_meV": 83}, "masses_of_one_band_and_valley_in_HSE06": {"electron": {"density_of_states": 1.8, "harmonic_mean": 1.8}, "hole": {"density_of_states": 2.5, "harmonic_mean": 1.7}}}, "notes_on_the_results": {"notes_with_values_in_HSE06_unless_they_name_another_method": ["This C_O–v_O(-2) lies 0.24 eV above the lowest that was found at that charge, which lies on site 3 of O's 4 kinds (2 Hf and 2 Zr at a mean 2.19 Å in the crystal) and site 4 of O's 4 kinds (2 Hf and 2 Zr at a mean 2.19 Å in the crystal). The level between the two charges' lowest states, which needs a change of site, is at 5.47 eV from the valence band's edge.", "C_O–v_O(-3) is never the lowest charge (a negative U), by at least 0.09 eV: -2 and -4 are equal at 5.38 eV from the valence band's edge, though their lowest states and its own aren't all on one kind of site.", "In the search for starts this pair at -3 lay above its separated parts at every Fermi level, so there it isn't bound, and would last only while they can't move."]}, "run_times": ["HSE06 relaxation and search for lower electronic states in our DFT code, 4 runs (143 atoms): 33 to 47 s each on one H100.", "HSE06 in our DFT code: both charges' relaxations, the points of both curves, and the searches for lower electronic states (143 atoms): 206 s on one H100.", "HSE06 relaxation of the perfect supercell, and band edges in the primitive cell, in our DFT code (144 atoms): 24 s on one H200.", "HSE06 electron–phonon couplings with the band edges in our DFT code (143 atoms): 149 s on one H100.", "DD-r²SCAN in our DFT code: both charges' relaxations, the points of both curves, and the searches for lower electronic states (143 atoms): 258 s on one H100.", "DD-r²SCAN relaxation of the perfect supercell, and band edges in the primitive cell, in our DFT code (144 atoms): 24 s on one H200.", "HISS in our DFT code: both charges' relaxations, the points of both curves, and the searches for lower electronic states (143 atoms): 275 s on one H100.", "HISS relaxation of the perfect supercell, and band edges in the primitive cell, in our DFT code (144 atoms): 34 s on one H200.", "r²SCAN in our DFT code: both charges' relaxations, the points of both curves, and the searches for lower electronic states (143 atoms): 1,554 s on 32 vCPUs (AMD EPYC 9755).", "r²SCAN relaxation of the perfect supercell, and band edges in the primitive cell, in our DFT code (144 atoms): 17 s on 32 vCPUs (AMD EPYC)."]}